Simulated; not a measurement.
{"formula": "C4H3NO3", "space_group": "P2_1/c", "property": "refractive index and optical absorption", "method": {"name": "r²SCAN+rVV10 by independent particles, moved to HSE06's gap, without excitons, local fields, phonons or spin–orbit coupling", "program": "dft", "known_error": "In our tests on three crystals of molecules or rare-gas atoms the refractive index was 6 to 9% too high, partly because their relaxed cells are denser than the measured ones."}, "notes": ["Local fields, which are strong in a molecule or a molecular ion, would lower the index most along its bonds, and can halve the birefringence, though they hardly changed a carbonate's.", "The onsets rest on HSE06's gap, which is too narrow in such crystals, and leave out excitons, which lower a real edge and so take back much of that error, or reverse it. In our two tests, that gap lay 0.3 and 0.4 eV above the measured edge of absorption.", "Coordinates of k are in the reciprocal axes of the conventional cell.", "The remaining notes are on the crystal's structure and ground state.", "In a crystal of molecules, the gap in r²SCAN+rVV10 was typically 35 to 45% narrower than by G₀W₀ in our tests."], "structure": {"cell": {"a": 7.416, "b": 5.567, "c": 10.374, "beta": 103.52}, "sites": [["C", "4e", 0.1538, 0.2107, 0.1417], ["C", "4e", 0.2458, 0.0159, 0.4921], ["C", "4e", 0.3348, 0.6288, 0.091], ["C", "4e", 0.3437, 0.5619, 0.2248], ["H", "4e", 0.0894, 0.1708, 0.9416], ["H", "4e", 0.2372, 0.5223, 0.8886], ["H", "4e", 0.4043, 0.7099, 0.5707], ["O", "4e", 0.0725, 0.0338, 0.168], ["O", "4e", 0.2436, 0.1477, 0.7415], ["O", "4e", 0.4234, 0.6586, 0.3264], ["N", "4e", 0.1596, 0.2211, 0.5169]], "relaxed_in": "r²SCAN+rVV10", "starting_structure": "a measured one from the Crystallography Open Database"}, "values": {"refractive_index_at_long_wavelengths": 1.74, "electronic_permittivity": 3.04, "refractive_index_at_589_nm": 1.79, "refractive_index_at_589_nm_by_polarisation": {"at 12° from a": 1.6, "along b": 1.83, "at 26° from c": 1.92}, "birefringence_at_long_wavelengths": 0.28, "birefringence_at_589_nm": 0.318, "abbe_number": 22, "onset_of_direct_absorption_at_1_per_μm_eV": 4.41, "onset_above_band_gap_eV": 0.2, "onset_of_direct_absorption_at_10_per_μm_eV": 4.49, "direct_absorption_at_589_nm_per_μm": 0, "efficiency_of_an_ideal_solar_cell_0.5_μm_thick_by_direct_absorption_percent": 0.0}, "ground_state": {"method": "r²SCAN+rVV10", "program": "dft", "energy_above_hull_meV_per_atom": 186, "magnetic_order": "none"}, "notes_on_the_results": {"notes": ["Every transition is moved up by 0.87 eV, which makes the least direct gap 4.40 eV, as in HSE06. The band gap in HSE06 is 4.20 eV, and without phonons nothing is absorbed between the two.", "The transition across r²SCAN+rVV10's least direct gap, at a point near k = (0.25, 0, −0.08), is weak: its Kane energy 2|p|²/m is 0.20 eV, as a mean over polarisations. The first transition at that point whose mean Kane energy is 1 eV or more lies 0.49 eV higher. But absorption is strong just above that gap, so the transition across the least direct gap doesn't describe the edge.", "Some polarisation reaches 1 per μm at 4.40 eV, and at 4.58 eV all of them do, a spread of 0.18 eV. The first polarisation lies at 48° from c and the last at 31° from a, 87° apart.", "Up to 11 eV, the mean ε₂, smoothed by 0.1 eV, has peaks of 4.2 at 4.7 eV, 2.2 at 6.8 eV, 3.7 at 8.2 eV and 1.4 at 9.5 eV."]}, "run_times": {"this_property": ["HSE06 single point with band energies (44 atoms, 18 k-points, bands at 7 k-points): 58 s on 16 vCPUs (Intel Xeon).", "r²SCAN+rVV10 single point with independent-particle optics (44 atoms, 50 k-points, 188 bands, k·p interpolation between the k-points): 37 s on 16 vCPUs (Intel Xeon).", "r²SCAN+rVV10 single point with independent-particle optics (44 atoms, 50 k-points, 1 k-point for the optics, 66 empty bands): 35 s on 16 vCPUs (Intel Xeon).", "Together these used 35 vCPU-minutes."]}}